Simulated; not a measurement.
{"formula": "CaYAg2", "space_group": "P4/mmm", "property": "optical response and colour of a metal", "method": {"name": "r²SCAN", "program": "dft", "known_error": "In our tests on 21 metals, its reflectance near 633 nm missed the measured one by 4 percentage points in the median, but by 19 to 28 in copper, TiN and AuAl₂, and in an earlier test by 38 in VN."}, "notes": ["The spectrum is that of independent particles, without local fields or spin–orbit coupling. The free electrons' damping isn't calculated, but taken as 0.1 eV. The transitions between bands are smeared by 0.1 eV, and their lifetimes, which would smooth peaks and dips, are left out.", "A reflectance is a flat surface's at normal incidence, and the colour is that of its mirror reflection in daylight. They and ε are means over polarisations. The film is free-standing and has that mean ε, and the sunlight is AM1.5G. The sphere is far smaller than the wavelength, and a value for a range is a mean over photon energy. The dip is the lowest clear local minimum from 390 to 750 nm, and its place is only rough.", "r²SCAN puts the filled d bands of Ag too high, so any transitions from them begin too low, in a true metal by some tenths of an eV.", "The lowest plasmon is taken as the first energy at which ε₁ rises through zero with an ε₂ under 2, or under 5 if that zero is sharp. The strongest peak of energy loss can lie far higher. Over 8 eV ε₁ often grazes zero, so the plasmon can be many eV wide, and another zero could have counted. Its energy hasn't been tested against measurement."], "caution": "The crystal's structure or ground state is in some doubt; see the notes after the results.", "values": {"unscreened_plasma_energy_of_free_electrons_eV": 5.55, "polarisation_of_plasmon_and_onset": "none, as they are those of the mean ε", "lowest_plasmon_eV": 10.48, "interband_onset_eV": null, "reflectance_percent": {"450 nm": 35, "550 nm": 48, "633 nm": 47, "650 nm": 53}, "permittivity_at_633_nm": {"ε1": -2.8, "ε2": 5.2}, "dip_in_reflectance": {"wavelength_nm": 600, "reflectance_percent": 42}, "interband_ε2": {"0.5 eV": 57, "0.75 eV": 21, "1 eV": 8.5, "1.25 eV": 7.2, "1.5 eV": 5.2, "2 eV": 5.3, "3 eV": 4.6, "5 eV": 4.1}, "plasmonic_quality_−ε1/ε2_at_633_nm": 0.53, "colour_CIELAB": {"L*": 73, "a*": -6, "b*": 11, "C*": 13}, "sunlight_absorbed_by_an_opaque_piece_percent": 35, "daylight_through_a_10_nm_film_percent": 52, "width_of_hyperbolic_range_eV": 0.0, "absorption_of_a_small_sphere_in_water_um2_per_um3": {"400 to 700 nm": 40, "700 to 1350 nm": 7.0}, "mean_interband_ε2_from_800_to_2500_nm": 16}, "structure": {"cell": {"a": 5.194, "c": 3.579}, "sites": [["Ca", "1a", 0, 0, 0], ["Y", "1c", 0.5, 0.5, 0], ["Ag", "2e", 0, 0.5, 0.5]], "relaxed_in": "r²SCAN", "starting_structure": "a calculated one from the Alexandria database"}, "ground_state": {"method": "r²SCAN", "program": "dft", "energy_above_hull_meV_per_atom": 22, "magnetic_order": "none"}, "notes_on_the_results": {"notes": ["The free electrons' plasma energy is 5.55 eV (5.5 across c and 5.6 along c). The mean ε₁ first rises through zero at 2.94 eV, but with an ε₂ of 4.7 that is too damped to count as a plasmon. With such a loss a zero counts only if its width is under a fifth of its energy, and this one's width is 1.88 eV. The lowest zero that is sharp, or has little loss, is the plasmon at 10.48 eV.", "Up to 8 eV, the mean ε₂ of the transitions between bands has local peaks of 7.3 at 2.2 eV, 7.2 at 4.6 eV and 5.2 at 6.2 eV. It is already over 1 at 0.3 eV, the lowest energy that is looked at, so no onset is given. A clear window, in which it stays under 1 just above the plasmon, is looked for only where the plasmon lies under 5 eV.", "Between 0.5 and 5 eV, a small sphere of it in water absorbs with its most prominent peak at 4.96 eV, where its cross-section for each volume is 98 μm² per μm³ and ε is −1.5 + 4.1i for the polarisation that absorbs most. The sphere's plasmon needs ε₁ near −3.5 and a small ε₂.", "From 7.36 eV to 7.72 eV, ε₁ is negative for one polarisation and positive for another, and that is the widest of several such stretches. But to count as hyperbolic it has to be larger in size than ε₂ in both, and no such range is 0.05 eV wide. Within that stretch it comes nearest at 7.63 eV, where ε is −0.71 + 3.5i across c and 0.72 + 3.6i along c.", "The remaining notes are on the crystal's structure and ground state.", "Another structure of this formula, one from Alexandria in space group P4/mmm too but with its atoms arranged differently, lies 9 meV per atom below the crystal."]}, "run_times": {"this_property": ["r²SCAN single point with independent-particle optics (4 atoms, 588 k-points, 294-point k-mesh for the optics, 69 bands, k·p interpolation between the k-points): 41 s on 4 vCPUs (Intel Xeon)."]}}